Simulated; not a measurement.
{"formula": "Pd5Ag2Bi2", "space_group": "C2/m", "property": "relaxed structure and formation energy", "method": {"name": "r²SCAN", "program": "dft", "known_error": "On compounds other than oxides and halides in our tests, it missed measured formation enthalpies by 0.06 eV per atom and volumes by 1.6% on average. Its competing phases and elements may have used any of our builds. Put on one zero, their energies agreed within 0.13 meV per atom in nine of ten, but about one magnetic run in fifty ended in another state."}, "notes": ["A learned potential took the relaxation's first steps, and DFT finished it. No distortion of lower symmetry was looked for, except any that an order of spins or orbitals brings, so the crystal may be unstable against one.", "The values with spin–orbit coupling rest on a further run, with no atom moved. All the others leave it out. In our tests on four compounds of Pb, formation energies lay 0.12 eV per atom below measured enthalpies on average without the coupling, and 0.03 below with it.", "The hull is built from a list of measured and predicted phases of these elements, in the same method. Most of those were relaxed by a learned potential and then loosely by DFT, which in a few left the potential's cell as it was.", "In our tests the cohesive energies of 22 transition metals missed by 0.4 eV per atom on average, and a compound carries its elements' errors in proportion.", "Without spin–orbit coupling, which lowers free atoms of Tl, Pb, Bi and Po, the cohesive energy is too high.", "The states at the Fermi level are averaged over about 0.1 eV.", "A label such as Pd1 counts that element's sites, in the structure's order.", "The formation energy is relative to fcc Pd (ferromagnetic in r²SCAN, unlike the real metal; the moments lower that metal by about 10 meV per Pd atom), fcc Ag and rhombohedral Bi.", "Our list of phases has no other structure of this formula, so none was compared."], "structure": {"cell": {"a": 13.033, "b": 4.272, "c": 6.213, "beta": 108.55}, "sites": [["Pd", "2a", 0, 0, 0], ["Pd", "4i", 0.1035, 0, 0.659], ["Pd", "4i", 0.4334, 0, 0.6444], ["Ag", "4i", 0.2152, 0, 0.3477], ["Bi", "4i", 0.3625, 0, 0.0394]], "relaxed_in": "r²SCAN", "before_relaxation": {"source": "a calculated one from the Alexandria database", "space_group": "C2/m", "cell": {"a": 13.114, "b": 4.311, "c": 6.292, "beta": 108.96}, "sites": [["Pd", "2a", 0, 0, 0], ["Pd", "4i", 0.1046, 0, 0.662], ["Pd", "4i", 0.4351, 0, 0.6431], ["Ag", "4i", 0.2153, 0, 0.3465], ["Bi", "4i", 0.3604, 0, 0.0323]]}}, "values": {"formation_energy_eV_per_atom": -0.115, "energy_above_hull_meV_per_atom": 92, "cohesive_energy_eV_per_atom": 3.54, "band_gap_eV": 0.0, "states_at_fermi_level_per_eV_per_atom": 0.56, "unenhanced_sommerfeld_coefficient_mJ_per_K2_per_mol_of_atoms": 1.33, "density_g_per_cm3": 11.81, "volume_Å3_per_atom": 18.22, "magnetic_order": "none", "formation_energy_with_spin_orbit_eV_per_atom": -0.08, "band_gap_with_spin_orbit_eV": 0.0, "states_at_fermi_level_with_spin_orbit_per_eV_per_atom": 0.52, "dimensions_of_bonding": 3, "is_polar": false, "nearest_neighbours_Å": {"Pd–Bi": 2.76, "Pd–Ag": 2.77}, "neighbours": {"Pd1": "4 Bi at 2.85 Å, 6 Pd (2 at 2.85 and 4 at 3.00 Å) and 2 Ag at 2.95 Å [cuboctahedron]", "Pd2": "3 Ag (1 at 2.77 and 2 at 3.20 Å), 3 Bi (2 at 2.78 and 1 at 3.45 Å) and 6 Pd (3 at 2.79, 1 at 2.85 and 2 at 3.06 Å)", "Pd3": "2 Bi at 2.76 and 2.88 Å, 7 Pd at 2.79 to 3.06 Å and 3 Ag (1 at 2.85 and 2 at 2.89 Å) [cuboctahedron]", "Ag": "7 Pd at 2.77 to 3.20 Å, 2 Ag at 2.81 Å and 3 Bi (1 at 3.11 and 2 at 3.13 Å) [cuboctahedron]", "Bi": "7 Pd (6 at 2.76 to 2.88 and 1 at 3.45 Å) and 3 Ag (1 at 3.11 and 2 at 3.13 Å)"}, "shortest_distances_of_other_pairs_Å": {"Bi–Bi": 3.53}, "lowest_mixture_of_other_formulas": [{"formula": "Pd5Bi2", "space_group": "C2/m", "share_of_atoms": 0.605, "formation_energy_eV_per_atom": -0.256, "structure_is_from": "the Materials Project"}, {"formula": "PdAg3", "space_group": "P4/mmm", "share_of_atoms": 0.296, "formation_energy_eV_per_atom": -0.075, "structure_is_by_analogy": true}, {"formula": "PdBi", "space_group": "P6_3/mmc", "share_of_atoms": 0.099, "formation_energy_eV_per_atom": -0.298, "structure_is_from": "the Materials Project"}], "energy_above_that_mixture_meV_per_atom": 92}, "notes_on_the_results": {"notes": ["No lower state came from starting with parallel spins."]}, "run_times": {"relaxation_and_ground_state": ["The learned potential PET-MAD, first guess at the structure, which DFT may not use (9 atoms): 20 s on 4 vCPUs (AMD EPYC).", "r²SCAN single point, 2 runs (9 atoms): 19 s (72 k-points, spin-polarised) and 20 s (225 k-points, light settings) on 4 vCPUs (Intel Xeon).", "r²SCAN single point, 3 runs (9 atoms): from 11 s (225 k-points, spin-polarised, light settings) to 19 s (576 k-points) on 16 vCPUs (Intel Xeon), summing to 42 s.", "r²SCAN relaxation (9 atoms, 225 k-points, 6 steps): 25 s on 16 vCPUs (Intel Xeon).", "r²SCAN single point with band energies (9 atoms, 315 k-points, bands at 348 k-points): 14 s on 16 vCPUs (AMD EPYC).", "r²SCAN single point with density of states (9 atoms, 135 k-points, 1,080-point k-mesh for the density of states): 13 s on 16 vCPUs (Intel Xeon).", "r²SCAN+SOC single point with density of states (9 atoms, 135 k-points, 1,080-point k-mesh for the density of states): 35 s on 16 vCPUs (AMD EPYC).", "Together these used 38 vCPU-minutes."]}}